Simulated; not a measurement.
{"formula": "NiSb2O6", "space_group": "P321", "property": "magnetic ground state among collinear orders", "method": {"name": "r²SCAN+U (U = 2.4 eV on Ni)", "program": "dft", "known_error": "On oxides and halides with a U in our tests, it told rightly whether a magnet has a net moment or is an antiferromagnet in 158 of 184, missed measured ordered moments by 0.3 μB on average, and gave an order to 10 of 11 that really have none. Its competing phases and elements may have used any of our builds. Put on one zero, their energies agreed within 0.13 meV per atom in nine of ten, but about one magnetic run in fifty ended in another state."}, "notes": ["The moments are spins alone, and a site's is that within a sphere whose radius is about 0.4 of its atom's shortest bond.", "A label such as Ni1 counts that element's sites, in the structure's order.", "The values with spin–orbit coupling rest on a further run, with no atom moved and the spins started along c. All the others leave it out.", "In our tests on oxides of divalent Mn or Ni, the gap in r²SCAN with a U was mostly too narrow, by up to 1.8 eV."], "caution": "Some of these results are doubtful; see the notes after them.", "values": {"magnetic_order": "ferrimagnetic", "kind_of_order_is_decided_in_this_method": false, "net_moment_μB_per_formula_unit": 0.67, "magnetisation_T": 0.08, "site_moments_μB": {"Ni1": 1.69, "Ni2": [1.69, -1.69], "O1": 0.04, "O2": [0.03, -0.03], "O3": [0.04, -0.04]}, "with_spin_orbit": {"sizes_of_spin_moments_μB": {"Ni": 1.69}, "net_spin_moment_μB_per_formula_unit": 0.67}, "without_it_on_the_same_k_points": {"sizes_of_spin_moments_μB": {"Ni": 1.69}, "net_spin_moment_μB_per_formula_unit": 0.67}, "list_of_orders": [{"order": "spins opposed in none of the Ni1–Ni1 pairs at 4.47 Å, 2/3 of the Ni2–Ni2 pairs at 5.01 Å and 1/3 of the Ni1–Ni2 pairs at 5.49 Å", "energy_meV_per_magnetic_atom": -0.6}, {"order": "the ground state's order (spins opposed in none of the Ni1–Ni1 pairs at 4.47 Å, all of the Ni2–Ni2 pairs at 5.01 Å and half of the Ni1–Ni2 pairs at 5.49 Å)", "energy_meV_per_magnetic_atom": -0.5}, {"order": "spins opposed in all of the Ni1–Ni1 pairs at 4.47 Å, none of the Ni2–Ni2 pairs at 5.01 Å and half of the Ni1–Ni2 pairs at 5.49 Å", "energy_meV_per_magnetic_atom": -0.5}, {"order": "parallel spins", "energy_meV_per_magnetic_atom": 0}]}, "structure": {"cell": {"a": 8.682, "c": 4.467}, "sites": [["Ni", "1a", 0, 0, 0], ["Ni", "2d", "1/3", "2/3", 0.4962], ["Sb", "3e", 0.3512, 0, 0], ["Sb", "3f", 0.6855, 0, 0.5], ["O", "6g", 0.1047, 0.2274, 0.2372], ["O", "6g", 0.1059, 0.5659, 0.2543], ["O", "6g", 0.2163, 0.439, 0.7389]], "relaxed_in": "r²SCAN+U (U = 2.4 eV on Ni)", "starting_structure": "a calculated one from the Alexandria database"}, "ground_state": {"method": "r²SCAN+U", "program": "dft", "energy_above_hull_meV_per_atom": 60}, "notes_on_the_results": {"notes": ["By their coarse meshes of k-points, the list's energies can be several meV off.", "The lowest orders that were compared lie within 1 meV per magnetic atom of each other, so in this method the crystal would order only below about 10 K, if at all, unless other pairs of spins couple more strongly.", "The crystal lies 60 meV per atom above another structure of this formula, one from the Materials Project in space group P4_2/mnm.", "The magnetic order is undecided, since the lowest states are too close to rank with confidence. One of them has opposed spins and no net moment, and the values are for another. Spins are parallel out to 4.47 Å, and opposed in all of the Ni2–Ni2 pairs at 5.01 Å and in half of the Ni1–Ni2 pairs at 5.49 Å.", "No state is clearly lower than this one, of those found from 11 collinear starts. The list's distances and energies, per Ni, are from rougher runs with fewer k-points, on the structure relaxed from parallel spins. With the full k-points, and relaxed only where that promised a gain, this state lies 0.5 meV per Ni below parallel spins. Relaxing this order promised next to no gain, so its structure is the one to which the parallel start relaxed. In the rougher runs, an opposed order at −0.2 meV per Ni has a gap in r²SCAN+U that is 0.14 eV wider than parallel spins'. The list leaves out further states, from −0.2 up."]}}